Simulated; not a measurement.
{"formula": "ZrCr5P3", "space_group": "P2_1/m", "property": "vacancy", "of": {"defect": "Cr vacancy", "site": ["Cr", "2e", 0.3723, 0.25, 0.0057], "charge": 0}, "method": {"name": "r²SCAN supercell, relaxed in a fixed cell", "program": "dft", "known_error": "In 25 pure metals the vacancy's energy was 0.3 eV from the measured one on average and up to 1.1 eV off; no alloy or metallic compound was checked, and of magnetic compounds only two oxides, whose O vacancies were 0.3 and 0.9 eV too high."}, "notes": ["It is in an antiferromagnetic supercell of 108 atoms that repeats every 9.5 Å.", "An element's sites are numbered in the order in which the structure lists them.", "The remaining notes are on the crystal's structure and ground state.", "r²SCAN puts the magnetic metals Cr, Fe and Co too low in energy beside many of their compounds, so one that has been made can seem unstable, most of all where that element is among its competing phases.", "r²SCAN can give a metal moments that are too large, or that the real one lacks, and can choose the wrong order.", "r²SCAN's large moments on Cr made several metals' volumes over 5% too large in our tests."], "caution": "Some of these results are doubtful; see the notes after them.", "values": {"formation_energy_with_its_atom_put_in_its_element_eV": 0.56, "the_same_with_no_atom_moved_eV": 0.79, "element_as": "antiferromagnetic bcc Cr (space group Im-3m)", "change_of_net_moment_muB": 2.7}, "structure": {"cell": {"a": 7.07, "b": 3.633, "c": 9.468, "beta": 99.87}, "sites": [["Zr", "2e", 0.1941, 0.25, 0.2789], ["Cr", "2e", 0.088, 0.25, 0.5928], ["Cr", "2e", 0.3723, 0.25, 0.0057], ["Cr", "2e", 0.4598, 0.25, 0.5778], ["Cr", "2e", 0.6828, 0.25, 0.2258], ["Cr", "2e", 0.8633, 0.25, 0.9932], ["P", "2e", 0.087, 0.25, 0.8344], ["P", "2e", 0.5699, 0.25, 0.8275], ["P", "2e", 0.7632, 0.25, 0.492]], "relaxed_in": "r²SCAN", "starting_structure": "a measured one from the Crystallography Open Database"}, "ground_state": {"method": "r²SCAN", "program": "dft", "energy_above_hull_meV_per_atom": 6, "magnetic_order": "antiferromagnetic"}, "notes_on_the_results": {"notes": ["Of the sites that DFT relaxed, the cheapest is Cr2.", "Relaxing moves the nearest atoms: 4 P by 0.02 Å outwards on average; 7 Cr by between 0.15 Å inwards and 0.03 Å outwards.", "A learned potential (PET-OMat) gave DFT its first guesses, and found no other low minimum by pushing the atoms around this vacancy. Also relaxed: Cr5, 0.01 eV higher (its largest move is Cr's 0.14 Å); Cr1, 0.64 eV higher (its largest move is P's 0.08 Å); Cr4, 0.69 eV higher (its largest move is Cr's 0.05 Å). Part of that comparison is only on the relaxation's coarser k-points. A further site was relaxed only with that potential, which puts Cr3 higher, though it can misrank them.", "The crystal lies above a mixture that has elemental Cr, so Cr's chemical potential in it may be above the element's, which would raise the energy by as much."]}, "run_times": {"this_property": ["The learned potential PET-OMat, relaxations of a supercell with a vacancy (107 atoms, 5 defect positions): 55 s on 16 vCPUs (Intel Xeon).", "r²SCAN relaxation in a fixed cell, 5 runs (12 k-points, spin-polarised): from 5.7 min (107 atoms, 7 steps) to 7.4 min (107 atoms, 6 steps) on 16 vCPUs (Intel Xeon), summing to 33 min.", "r²SCAN single point, 8 runs (spin-polarised): from 26 s (36 atoms, 36 k-points) to 30 min (107 atoms, 96 k-points) on 16 vCPUs, summing to 64 min.", "Together these used 26 vCPU-hours.", "Its runs, timed or not, include those on the perfect crystal, but not any shared ones behind its element's energy."]}}